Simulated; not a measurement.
{"film": "amorphous GeO₂", "guest": "Ba", "method": "Plane-wave PAW DFT in our DFT code, at Γ, in fixed periodic cells with one added atom of the guest. Many starts were proposed by a learned potential, and r²SCAN found every structure here, with a cutoff of 330 eV, coarse grids and a held total spin. Energies are single points at those structures, with a free spin and the program's search for lower electronic states, in r²SCAN, r²SCAN+rVV10 and PBEsol at 570 eV, and in HSE06 and DD-PBE0 at 510 eV. (The cutoffs are smooth, and the program's warnings quote their upper ends, 10% higher.) Another method may prefer another site, spin or path than r²SCAN's. DD-PBE0 is PBE0 with 1/ε∞ of exact exchange, here 0.4. A full shell with a wide gap was tested for a magnetic state only in r²SCAN. There is no spin–orbit coupling, and no thermal or zero-point term. A cell's highest filled and lowest empty Kohn–Sham levels are given where they lie at the guest, shifted for its images, which can put them outside the gap.", "cells": "The film is modelled by 6 periodic cells, with no surface, which were chosen from 11 for a low energy and a wide gap. First the learned potential PET-MAD-S 1.6 quenched them from the melt at a median rate of about 60 K/ps, with springs to keep hot anions from pairing. r²SCAN, in an earlier build of our DFT code, then aged each by keeping whichever of over 100 local disturbances lowered it, and r²SCAN+rVV10 relaxed it to zero stress. This record uses 2 of them.", "check_against_measurements": "We found no measured energy of solution or charge level to check these against. Ten ions' bonds in silica, two silicate glasses and As₂Se₃ were a mean of 3.7% from those in X-ray absorption, and mostly too long, which missed our mark of 3%. The measured ions have compensating charges nearby, which these lack, and six are in a glass of another composition.", "known_errors": "Cells scatter by a median 0.14 eV, and in 10 trials another seed's first search moved the stablest energy by a mean of 0.15 eV (each about 6% of a typical one), and at worst by 0.65 eV. In cells four times as large, 9 energies at charge +1 moved by a mean of 0.02 eV (about 1%), 16 at +2 by 0.10 eV (2%), and 10 at higher charges by 0.25 eV (5%), and at worst by 0.53 eV. About a tenth of charged sites have a potential that is centred away from the guest, and can be further off. VASP's r²SCAN, at the same structures, differed from 21 energies of solution by a mean of 0.04 eV (1.5%). A search twice as hard found a site over 0.1 eV lower for 16 of 81 charges, and ended that much higher for 3. Real films have rarer and deeper sites, and other defects, than a few small cells do, and their density may differ.", "film_alone": {"atoms_in_a_cell": {"Ge": 36, "O": 72}, "density_g_per_cm3": 3.45, "r²SCAN_permittivity_at_Γ_as_a_median_of_three_cells": {"static": 5.12, "optical": 2.5}, "gap_at_Γ_eV": {"r²SCAN": 4.08, "r²SCAN+rVV10": 4.04, "PBEsol": 3.39, "HSE06": 5.33, "DD-PBE0": 7.73}}, "definitions": "An energy of solution is that of moving one atom from its own crystal (bcc Ba, relaxed in each semilocal method on a dense mesh), or from the vacuum, to the lowest site found in a cell. Any electrons go to or from the middle of that method's gap. A real contact sets another Fermi level, and each eV higher adds the charge × 1 eV, so a negative energy needn't mean that the metal dissolves. A charge is the whole cell's, and needn't be the guest's oxidation state. Its images are corrected by Kumagai and Oba's scheme. Charges from 0 to +2 were tried. A learned potential relaxed over 100 starts in a cell, in its voids and its bonds, and at each charge r²SCAN relaxed the lowest few and some others. The guest replaces no atom, so a slow reaction with the film could end lower. A charge has values only if r²SCAN leaves no loose electron, hole or spin in the film in at least half of the cells, though the film's own bonds may take up or give a pair of electrons. A level under 0 or over the gap lies in a band. Two of the film's atoms count as bonded up to 0.33 Å over their covalent radii's sum, unless both are Si, Ge, B or P and they share two or more N, O or C neighbours. A bond is listed as broken or made only if their distance also changes by over 0.5 Å, and a metal's contacts with metals, Si or Ge aren't listed.", "stablest_charge_at_mid-gap": {"r²SCAN": "+2", "r²SCAN+rVV10": "+2", "PBEsol": "+2", "HSE06": "+2", "DD-PBE0": "+2"}, "its_mean_energy_of_solution_eV": {"from_its_crystal": {"r²SCAN": -6.14, "r²SCAN+rVV10": -6.37, "PBEsol": -5.74}, "from_the_free_atom": {"r²SCAN": -8.15, "r²SCAN+rVV10": -8.57, "PBEsol": -7.86, "HSE06": -8.06, "DD-PBE0": -8.58}}, "references'_moments_μB": {"an_atom_of_its_crystal": {"r²SCAN": 0.0, "r²SCAN+rVV10": 0.1, "PBEsol": 0.0}}, "mean_charge_levels_over_the_valence_edge_eV": {"r²SCAN": {"+2/0": 2.53}, "r²SCAN+rVV10": {"+2/0": 2.51}, "PBEsol": {"+2/0": 2.12}, "HSE06": {"+2/0": 3.51}, "DD-PBE0": {"+2/0": 5.03}}, "methods_agree_on": {"the_stablest_charge": true, "the_sign_from_its_crystal": true, "the_sign_from_the_free_atom": true}, "by_charge": {"0": {"mean_from_its_crystal_eV": {"r²SCAN": -5.16, "r²SCAN+rVV10": -5.39, "PBEsol": -4.88}, "mean_from_the_free_atom_eV": {"r²SCAN": -7.18, "r²SCAN+rVV10": -7.58, "PBEsol": -7.0, "HSE06": -6.38, "DD-PBE0": -6.24}, "r²SCAN_lowest_sites": {"cell 1": {"from_its_crystal_eV": -5.19, "film's_bonds_changed": {"broken": {"Ge–O": 2}, "made": {"Ge–O": 2}}, "neighbours_Å": "O 2.59, O 2.79, O 2.82, O 2.84, O 3.04, O 3.06, O 3.09, O 3.41", "guest's_Bader_charge_e": 1.73, "cell's_moment_μB": 0, "highest_filled_level": {"over_the_film's_valence_edge_eV": 1.91, "share_on_the_guest": 0.0}, "atoms_within_3.6_Å_of_the_guest_xyz": "O 1.91 -1.04 1.39; O 1.09 -2.43 -0.83; O -0.65 -0.41 -2.72; O 1.77 0.69 -2.11; O -0.66 2.90 -0.64; O -2.75 1.33 0.24; O -2.79 -1.26 -0.42; O 0.36 1.75 2.90"}, "cell 2": {"from_its_crystal_eV": -5.14, "film's_bonds_changed": {"broken": {"Ge–O": 1}, "made": {"Ge–O": 1}}, "neighbours_Å": "O 2.65, O 2.67, O 2.75, O 2.89, O 2.91, O 2.94, O 3.10", "guest's_Bader_charge_e": 1.7, "cell's_moment_μB": 0, "highest_filled_level": {"over_the_film's_valence_edge_eV": 2.14, "share_on_the_guest": 0.01}, "atoms_within_3.6_Å_of_the_guest_xyz": "O -1.50 -0.37 2.16; O 0.73 -1.71 1.92; O 0.67 1.77 1.99; O 0.60 2.78 -0.50; O 2.73 -0.95 0.36; O -2.11 1.89 0.78; O 2.04 -0.80 -2.20; Ge -2.20 1.20 2.43; O -0.27 -1.94 -2.90; Ge 1.03 3.24 1.18"}}}, "+1": {"mean_from_its_crystal_eV": {"r²SCAN": -5.2, "r²SCAN+rVV10": -5.43, "PBEsol": -4.8}, "mean_from_the_free_atom_eV": {"r²SCAN": -7.21, "r²SCAN+rVV10": -7.63, "PBEsol": -6.92, "HSE06": -6.67, "DD-PBE0": -6.83}, "r²SCAN_lowest_sites": {"cell 1": {"from_its_crystal_eV": -5.13, "charge_correction_in_that_eV": 0.49, "film's_bonds_changed": {"broken": {"Ge–O": 2}, "made": {"Ge–O": 2}}, "neighbours_Å": "O 2.77, O 2.83, O 2.85, O 2.92, O 2.92, O 2.96, O 3.05, O 3.30", "guest's_Bader_charge_e": 1.75, "cell's_moment_μB": 1.0, "guest's_Hirshfeld_moment_μB": 0.01, "highest_filled_level": {"over_the_film's_valence_edge_eV": 0.55, "share_on_the_guest": 0.0}, "lowest_empty_level": {"over_the_film's_valence_edge_eV": 2.25, "share_on_the_guest": 0.01}, "atoms_within_3.6_Å_of_the_guest_xyz": "O 1.96 -1.35 1.41; O -0.59 -0.54 -2.72; O 1.80 0.57 -2.13; O -2.65 1.20 0.24; O -0.60 2.79 -0.63; O 1.16 -2.58 -0.88; O -2.69 -1.38 -0.40; O 0.36 1.60 2.86"}, "cell 2": {"from_its_crystal_eV": -5.26, "charge_correction_in_that_eV": 0.43, "film's_bonds_changed": {"broken": {"Ge–O": 1}, "made": {"Ge–O": 1}}, "neighbours_Å": "O 2.77, O 2.77, O 2.87, O 2.89, O 2.91, O 2.95, O 3.00, O 3.33, O 3.37", "guest's_Bader_charge_e": 1.73, "cell's_moment_μB": 1.0, "guest's_Hirshfeld_moment_μB": 0.01, "highest_filled_level": {"over_the_film's_valence_edge_eV": 0.6, "share_on_the_guest": 0.0}, "lowest_empty_level": {"over_the_film's_valence_edge_eV": 2.37, "share_on_the_guest": 0.0}, "atoms_within_3.6_Å_of_the_guest_xyz": "O -1.50 -0.41 2.28; O 0.64 2.69 -0.26; O 0.72 -1.82 2.10; O 0.62 1.70 2.25; O 2.67 -1.02 0.55; O -2.08 1.85 0.97; O 2.06 -0.84 -2.01; O -0.25 -1.97 -2.68; O 0.59 1.73 -2.83"}}}, "+2": {"mean_from_its_crystal_eV": {"r²SCAN": -6.14, "r²SCAN+rVV10": -6.37, "PBEsol": -5.74}, "mean_from_the_free_atom_eV": {"r²SCAN": -8.15, "r²SCAN+rVV10": -8.57, "PBEsol": -7.86, "HSE06": -8.06, "DD-PBE0": -8.58}, "r²SCAN_lowest_sites": {"cell 1": {"from_its_crystal_eV": -6.25, "charge_correction_in_that_eV": 1.39, "film's_bonds_changed": "none", "neighbours_Å": "O 2.87, O 2.92, O 2.92, O 2.94, O 2.96, O 3.06, O 3.36", "guest's_Bader_charge_e": 1.77, "cell's_moment_μB": 0, "atoms_within_3.6_Å_of_the_guest_xyz": "O -0.84 2.31 1.48; O -1.65 -0.71 -2.30; O 1.72 2.16 0.94; O -2.72 -0.91 0.65; O 0.52 -0.86 2.78; O -1.67 1.89 -1.74; O 3.20 -0.93 -0.43; O -1.46 -3.18 -0.45"}, "cell 2": {"from_its_crystal_eV": -6.02, "charge_correction_in_that_eV": 1.37, "film's_bonds_changed": "none", "neighbours_Å": "O 2.77, O 2.88, O 2.90, O 2.93, O 2.95, O 2.96, O 2.99", "guest's_Bader_charge_e": 1.76, "cell's_moment_μB": 0, "atoms_within_3.6_Å_of_the_guest_xyz": "O 1.12 1.56 -2.00; O 1.36 1.02 2.32; O 0.28 -2.05 -2.03; O -0.86 -0.49 2.76; O 1.04 2.74 0.37; O -1.81 1.73 1.59; O 2.54 -1.07 -1.17; Ge 0.82 -0.33 3.37; Ge 2.12 2.67 -1.01"}}}}, "run_times": ["the guest's starting places, by geometry alone, 2 runs: 9 to 11 s each on 4 vCPUs (AMD EPYC 9755).", "relaxations with a learned potential, and not DFT, 12 runs (109 atoms): 3 to 26 s each on one shared H100.", "relaxations at each charge, in r²SCAN at the searches' cutoff, in our DFT code, 2 runs (109 atoms): 55 to 69 s each on one H100.", "single points in r²SCAN, then r²SCAN+rVV10, then PBEsol, with the search for lower states, in our DFT code, 8 runs (108 to 109 atoms): 54 to 629 s each on 8 vCPUs (AMD EPYC, AMD EPYC 9755).", "single points in HSE06, then DD-PBE0, with the search for lower states, in our DFT code, 2 runs (108 atoms): 15 s each on one H200.", "single points in HSE06, then DD-PBE0, with the search for lower states, in our DFT code, 6 runs (109 atoms): 15 to 45 s each on one H100.", "relaxations of the film with the guest taken out, in r²SCAN at the searches' cutoff, in our DFT code, 2 runs (108 atoms): 326 to 426 s each on 4 vCPUs (AMD EPYC 9755).", "single points in r²SCAN, with the search for lower states, in our DFT code (108 atoms): 155 s on 8 vCPUs (AMD EPYC 9755).", "the free atom in r²SCAN, in our DFT code (1 atoms): 441 s on 8 vCPUs (AMD EPYC).", "the free atom in r²SCAN+rVV10, in our DFT code (1 atoms): 303 s on 8 vCPUs (AMD EPYC).", "the free atom in PBEsol, in our DFT code (1 atoms): 15 s on 8 vCPUs (AMD EPYC).", "the free atom in HSE06, in our DFT code (1 atoms): 33 s on 8 vCPUs (AMD EPYC).", "the free atom in DD-PBE0, in our DFT code (1 atoms): 84 s on 8 vCPUs (AMD EPYC 9755).", "the guest's own crystal, relaxed in r²SCAN, in our DFT code (1 atoms): 53 s on 8 vCPUs (AMD EPYC).", "the guest's own crystal, relaxed in r²SCAN+rVV10, in our DFT code (1 atoms): 241 s on 8 vCPUs (AMD EPYC).", "the guest's own crystal, relaxed in PBEsol, in our DFT code (1 atoms): 17 s on 8 vCPUs (AMD EPYC)."]}